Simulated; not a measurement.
{"formula": "Y5Co5Ga", "space_group": "Cmcm", "property": "relaxed structure and formation energy", "method": {"name": "r²SCAN", "program": "dft", "known_error": "On magnetic metals in our tests, it missed measured formation enthalpies by 0.08 eV per atom and volumes by 2% on average. Its competing phases and elements may have used one too. Put on one zero, their energies agreed within 0.13 meV per atom in nine of ten, but about one magnetic run in fifty ended in another state."}, "notes": ["The hull is built from a list of measured and predicted phases of these elements, in the same method. Most of those were relaxed by a learned potential and then loosely by DFT, which in a few left the potential's cell as it was.", "In our tests the cohesive energies of 22 transition metals missed by 0.4 eV per atom on average, and a compound carries its elements' errors in proportion.", "The states at the Fermi level are averaged over about 0.1 eV.", "A label such as Y1 counts that element's sites, in the structure's order.", "Our list of phases has no other structure of this formula, so none was compared.", "r²SCAN puts the magnetic metals Cr, Fe and Co too low in energy beside many of their compounds, so one that has been made can seem unstable, most of all where that element is among its competing phases. In our tests, the formation energies of CoSb, Co₂P, Zr₂Co, HfCo₂, FeGe, FeSi and Cr₃Si lay about 0.1 to 0.2 eV per atom above measured ones, but those of Pt's alloys with Cr or Fe (CrPt₃, FePt, FePt₃ and Fe₃Pt) lay about as far below.", "r²SCAN can give a metal moments that are too large, or that the real one lacks, and can choose the wrong order."], "values": {"formation_energy_eV_per_atom": -0.195, "energy_above_hull_meV_per_atom": 51, "cohesive_energy_eV_per_atom": 4.47, "band_gap_eV": 0.0, "states_at_fermi_level_per_eV_per_atom": 0.61, "unenhanced_sommerfeld_coefficient_mJ_per_K2_per_mol_of_atoms": 1.43, "density_g_per_cm3": 6.16, "volume_Å3_per_atom": 19.82, "magnetic_order": "antiferromagnetic", "kind_of_order_is_decided_in_this_method": true, "net_moment_μB_per_formula_unit": 0.0, "dimensions_of_bonding": 3, "is_polar": false, "nearest_neighbours_Å": {"Co–Co": 2.23, "Co–Ga": 2.47, "Y–Co": 2.9}, "neighbours": {"Y1": "7 Co (2 at 2.91, 4 at 3.04 and 1 at 3.14 Å) and 8 Y (2 at 3.50, 4 at 3.60 and 2 at 3.69 Å)", "Y2": "7 Co at 2.90 to 3.15 Å, 1 Ga at 3.11 Å and 6 Y (1 at 3.47, 3 at 3.50 and 2 at 3.60 Å)", "Y3": "6 Co at 2.90 to 3.02 Å, 3 Ga (1 at 3.11 and 2 at 3.41 Å) and 6 Y at 3.43 to 3.69 Å", "Co1 and Co2": "2 Co at 2.23 to 2.28 Å (122 to 124° apart) and 7 Y at 2.90 to 3.15 Å", "Co3": "2 Co at 2.28 and 2.53 Å, 2 Ga at 2.47 Å and 6 Y at 2.92 to 3.05 Å", "Ga": "4 Co at 2.47 Å and 8 Y (4 at 3.11 and 4 at 3.41 Å) [icosahedron]"}, "lowest_mixture_of_other_formulas": [{"formula": "YCo", "space_group": "R-3m", "share_of_atoms": 0.473, "formation_energy_eV_per_atom": -0.116, "structure_is_from": "the Materials Project"}, {"formula": "Y3Co8", "space_group": "Im-3m", "share_of_atoms": 0.3, "formation_energy_eV_per_atom": -0.14, "structure_is_by_analogy": true}, {"formula": "Y3Ga2", "space_group": "I4/mcm", "share_of_atoms": 0.227, "formation_energy_eV_per_atom": -0.653, "structure_is_from": "the Materials Project"}], "energy_above_that_mixture_meV_per_atom": 51}, "measured": ["Measured at an unlisted temperature: a = 4.123 Å, b = 10.289 Å and c = 20.539 Å (Dopovidi Akademii Nauk Ukrains'koi RSR, Seriya B: Geologichni, Khimichni ta Biologichni Nauki, page 50, 1984; COD 1525481). The relaxed volume is 0.1% larger. In the measured cell, the relaxed fractional coordinates put every atom within 0.27 Å of its measured place.", "Measured: volume 19.80 Å³/atom (diffraction)."], "structure": {"cell": {"a": 4.232, "b": 10.272, "c": 20.062}, "sites": [["Y", "4c", 0, 0.269, 0.25], ["Y", "8f", 0, -0.0168, 0.1547], ["Y", "8f", 0, 0.2734, 0.0662], ["Co", "4c", 0, 0.5744, 0.25], ["Co", "8f", 0, 0.3234, 0.6519], ["Co", "8f", 0, 0.4348, 0.5536], ["Ga", "4a", 0, 0, 0]], "relaxed_in": "r²SCAN", "before_relaxation": {"source": "a measured one from the Crystallography Open Database", "space_group": "Cmcm", "cell": {"a": 4.123, "b": 10.289, "c": 20.539}, "sites": [["Y", "4c", 0, 0.279, 0.25], ["Y", "8f", 0, 0.009, 0.1572], ["Y", "8f", 0, 0.284, 0.0656], ["Co", "4c", 0, 0.587, 0.25], ["Co", "8f", 0, 0.306, 0.651], ["Co", "8f", 0, 0.431, 0.553], ["Ga", "4a", 0, 0, 0]]}}, "notes_on_the_results": {"notes": ["DFT reaches this structure both by itself and after a learned potential has taken the relaxation's first steps. No distortion of lower symmetry was looked for, except any that an order of spins or orbitals brings, so the crystal may be unstable against one.", "The formation energy is relative to hcp Y (ferromagnetic in r²SCAN, unlike the real metal; the moments lower it by about 40 meV per atom), ferromagnetic fcc Co (lower in r²SCAN than its usual form) and α-Ga."]}, "run_times": {"relaxation_and_ground_state": ["The learned potential PET-OMat, first guess at the structure, which DFT may not use (22 atoms): 9 s on 4 vCPUs (AMD EPYC).", "r²SCAN single point, 3 runs (22 atoms): from 25 s (96 k-points, light settings) to 75 s (24 k-points, spin-polarised) on 4 vCPUs (Intel Xeon), summing to 2.9 min.", "r²SCAN single point, 19 runs (spin-polarised): from 20 s (22 atoms, 96 k-points, light settings) to 3.6 min (44 atoms, 144 k-points) on 16 vCPUs (AMD EPYC), summing to 18 min.", "r²SCAN relaxation, 4 runs (spin-polarised): from 32 s (22 atoms, 40 k-points, 5 steps) to 4.0 min (44 atoms, 60 k-points, 7 steps) on 16 vCPUs (AMD EPYC), summing to 7.0 min.", "r²SCAN single point, 61 runs (spin-polarised, light settings): from 53 s to 12 min (both of those: 22 atoms, 96 k-points) on 16 vCPUs (AMD EPYC), summing to 5.8 h.", "r²SCAN single point, 5 runs (44 atoms, 48 k-points, spin-polarised, light settings): 7.8 to 8.8 min each on 32 vCPUs, summing to 42 min.", "r²SCAN single point, with its SCF unconverged, 5 runs (44 atoms, 48 k-points, spin-polarised, light settings): 4.5 to 8.2 min each on 16 vCPUs (AMD EPYC), summing to 33 min.", "r²SCAN single point with band energies (44 atoms, 144 k-points, bands at 74 k-points, spin-polarised): 2.9 min on 16 vCPUs (AMD EPYC).", "Together these used 132 vCPU-hours."]}}